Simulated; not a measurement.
{"formula": "HfZr2AgN", "space_group": "P4/mmm", "property": "electric field gradients and quadrupole couplings", "method": {"name": "r²SCAN", "program": "dft", "known_error": "In our tests on 74 crystals, 83 quadrupole couplings of various elements lay typically 10% from the measured ones, and within 25% four times in five, though small ones can be far off."}, "notes": ["The gradients are for atoms at rest. Vzz is the tensor's principal value of largest size. A coupling is the size of eQVzz/h, for the isotope's tabulated quadrupole moment Q (Stone, IAEA, INDC(NDS)-0833, 2021).", "Spin–orbit coupling is left out, which can move the gradients at and beside Hf. In our tests it moved some heavy elements' by next to nothing, and Bi's in Bi₂Se₃ by over half."], "caution": "Some of these results are doubtful; see the notes after them.", "values": {"sites": {"Hf": {"Vzz_1e21_V_per_m2": -36.9, "asymmetry": 0.0, "isotope": "177Hf", "quadrupole_coupling_size_MHz": 3007, "highest_NQR_line_MHz": 644}, "Zr": {"Vzz_1e21_V_per_m2": -13.6, "asymmetry": 0.04, "isotope": "91Zr", "quadrupole_coupling_size_MHz": 57.9, "highest_NQR_line_MHz": 17.4}, "Ag": {"Vzz_1e21_V_per_m2": -1.27, "asymmetry": 0.0}, "N": {"Vzz_1e21_V_per_m2": 0.04}}}, "structure": {"cell": {"a": 4.469, "c": 4.4}, "sites": [["Hf", "1a", 0, 0, 0], ["Zr", "2e", 0, 0.5, 0.5], ["Ag", "1c", 0.5, 0.5, 0], ["N", "1b", 0, 0, 0.5]], "relaxed_in": "r²SCAN", "starting_structure": "a calculated one from the Alexandria database"}, "ground_state": {"method": "r²SCAN", "program": "dft", "energy_above_hull_meV_per_atom": 68, "magnetic_order": "none"}, "notes_on_the_results": {"notes": ["By Löwdin's projections, N's p orbital along the axis of Vzz holds 1.42 electrons, and the two across it 1.40 each on average. These counts move charge from anions to cations, so they compare only between sites with like neighbours, and to about 0.03 electron. In our tests an imbalance of under 0.2 electron followed the gradient poorly.", "At Hf, Zr and Ag, a coarser mesh of k-points may change the gradient by up to a quarter, or by 0.04 × 10²¹ V/m² where it is small.", "At N the asymmetry comes out as 0.00, with Vzz along c (towards a neighbouring Hf), and 14N's coupling and highest NQR line as 0.018 and 0.013 MHz. Only Vzz is given as a value, and it shows only that the gradient is near zero, since in a metal so small a one may be mostly the k-mesh's noise."]}, "run_times": {"this_property": ["r²SCAN single point with electric field gradients, 2 runs (5 atoms): 23 s (1,960 k-points) and 37 s (4,212 k-points) on 4 vCPUs (AMD EPYC).", "r²SCAN single point (5 atoms, 972 k-points): 12 s on 4 vCPUs (AMD EPYC).", "Together these used 4.8 vCPU-minutes."]}}